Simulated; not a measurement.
{"formula": "YAu2Si2", "space_group": "P4/nmm", "property": "electric field gradients and quadrupole couplings", "method": {"name": "r²SCAN", "program": "dft", "known_error": "These runs use's own PAW data, which differ from the ground state's."}, "notes": ["The gradients are for atoms at rest. Vzz is the tensor's principal value of largest size. A coupling is the size of eQVzz/h, for the isotope's tabulated quadrupole moment Q (Stone, IAEA, INDC(NDS)-0833, 2021). A site's number counts its element's sites in the structure's order.", "Spin–orbit coupling is left out, which can move the gradients at and beside Au. In our tests it moved some heavy elements' by next to nothing, and Bi's in Bi₂Se₃ by over half."], "caution": "Some of these results are doubtful; see the notes after them.", "values": {"sites": {"Y": {"Vzz_1e21_V_per_m2": 2.99, "asymmetry": 0.0}, "Au1": {"Vzz_1e21_V_per_m2": -15.6, "asymmetry": 0.0, "Vzz_axis": "along c", "isotope": "197Au", "quadrupole_coupling_size_MHz": 206, "highest_NQR_line_MHz": 103}, "Au2": {"Vzz_1e21_V_per_m2": -13.0, "asymmetry": 0.0, "Vzz_axis": "along c (towards a neighbouring Si)", "isotope": "197Au", "quadrupole_coupling_size_MHz": 172, "highest_NQR_line_MHz": 86.1}, "Si1": {"Vzz_1e21_V_per_m2": -3.35, "asymmetry": 0.0}, "Si2": {"Vzz_1e21_V_per_m2": -0.53, "asymmetry": 0.0}}}, "structure": {"origin_choice": 2, "cell": {"a": 4.186, "c": 10.6}, "sites": [["Y", "2c", 0.25, 0.25, 0.24], ["Au", "2a", 0.75, 0.25, 0], ["Au", "2c", 0.25, 0.25, 0.636], ["Si", "2b", 0.75, 0.25, 0.5], ["Si", "2c", 0.25, 0.25, 0.8632]], "relaxed_in": "r²SCAN", "starting_structure": "a calculated one from the Alexandria database"}, "ground_state": {"method": "r²SCAN", "program": "dft", "energy_above_hull_meV_per_atom": 59, "magnetic_order": "none"}, "notes_on_the_results": {"notes": ["By Löwdin's projections in the DFT code, Au1's d orbitals hold 9.57 electrons, and dxy + dx²−y² − (dxz + dyz)/2 − dz² is +0.05, with z along the axis of Vzz; Au2's d orbitals hold 9.48 electrons, and dxy + dx²−y² − (dxz + dyz)/2 − dz² is +0.02, with z along the axis of Vzz. These counts move charge from anions to cations, so they compare only between sites with like neighbours, and to about 0.03 electron. A positive imbalance makes Vzz more positive, but uneven p orbitals, which aren't counted, often outweigh it.", "The gradient at Au1 and Au2 is less sure than the known error says. Those of linear gold(I) were 11 to 38% too small, and those of square-planar gold(III) up to 1.9 mm/s off, most of all where the measured one is near zero.", "At Y, Si1 and Si2, a coarser mesh of k-points may change the gradient by up to a quarter, or by 0.04 × 10²¹ V/m² where it is small.", "The remaining notes are on the crystal's structure and ground state.", "Another structure of this formula, one from the Materials Project in space group I4/mmm, lies 52 meV per atom below the crystal."]}, "run_times": {"this_property": ["r²SCAN single point with electric field gradients (10 atoms, 2,250 k-points): 2.8 min on 4 vCPUs (Intel Xeon).", "r²SCAN single point with electric field gradients on a coarser k-mesh as a check (10 atoms, 968 k-points): 22 s on 4 vCPUs (Intel Xeon).", "r²SCAN single point (10 atoms, 486 k-points): 28 s on 4 vCPUs (Intel Xeon).", "Together these used 15 vCPU-minutes."]}}